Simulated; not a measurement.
{"formula": "MnRh2Ir", "space_group": "P4/mmm", "property": "optical response and colour of a metal", "method": {"name": "r²SCAN", "program": "dft", "known_error": "In our tests on 21 metals, its reflectance near 633 nm missed the measured one by 4 percentage points in the median, but by 19 to 28 in copper, TiN and AuAl₂, and in an earlier test by 38 in VN."}, "notes": ["The spectrum is that of independent particles, without local fields or spin–orbit coupling. The free electrons' damping isn't calculated, but taken as 0.1 eV. The transitions between bands are smeared by 0.1 eV, and their lifetimes, which would smooth peaks and dips, are left out.", "A reflectance is a flat surface's at normal incidence, and the colour is that of its mirror reflection in daylight. They and ε are means over polarisations. The film is free-standing and has that mean ε, and the sunlight is AM1.5G. The sphere is far smaller than the wavelength, and a value for a range is a mean over photon energy. The dip is the lowest clear local minimum from 390 to 750 nm, and its place is only rough.", "These are the figures of the magnetic order that is given, and can change much with that order. The plasma energy and colour can be far off if the moments are false.", "The lowest plasmon is taken as the first energy at which ε₁ rises through zero with an ε₂ under 2, or under 5 if that zero is sharp.", "The remaining notes are on the crystal's structure and ground state.", "r²SCAN can give a metal moments that are too large, or that the real one lacks, and can choose the wrong order."], "values": {"unscreened_plasma_energy_of_free_electrons_eV": 5.17, "least_unscreened_plasma_energy_over_polarisations_eV": 4.73, "polarisation_of_plasmon_and_onset": "across c", "lowest_plasmon_eV": null, "interband_onset_eV": null, "reflectance_percent": {"450 nm": 69, "550 nm": 70, "633 nm": 73, "650 nm": 73}, "permittivity_at_633_nm": {"ε1": -19, "ε2": 34}, "dip_in_reflectance": {"wavelength_nm": 420, "reflectance_percent": 67}, "interband_ε2": {"0.5 eV": 196, "0.75 eV": 100, "1 eV": 71, "1.25 eV": 56, "1.5 eV": 44, "2 eV": 32, "3 eV": 21, "5 eV": 5.3}, "plasmonic_quality_−ε1/ε2_at_633_nm": 0.58, "colour_CIELAB": {"L*": 87, "a*": 2, "b*": 1, "C*": 2}, "sunlight_absorbed_by_an_opaque_piece_percent": 25, "daylight_through_a_10_nm_film_percent": 13, "width_of_hyperbolic_range_eV": 0.0, "absorption_of_a_small_sphere_in_water_um2_per_um3": {"400 to 700 nm": 8.8, "700 to 1350 nm": 2.3}, "mean_interband_ε2_from_800_to_2500_nm": 83}, "structure": {"cell": {"a": 3.793, "c": 3.82}, "sites": [["Mn", "1a", 0, 0, 0], ["Rh", "2e", 0, 0.5, 0.5], ["Ir", "1c", 0.5, 0.5, 0]], "relaxed_in": "r²SCAN", "starting_structure": "a calculated one from the Alexandria database"}, "ground_state": {"method": "r²SCAN", "program": "dft", "energy_above_hull_meV_per_atom": 20, "magnetic_order": "antiferromagnetic"}, "notes_on_the_results": {"notes": ["The free electrons' plasma energy is 5.17 eV (5.4 across c and 4.7 along c). The plasmon is given for light polarised across c, where the crystal conducts best. That polarisation's ε₁ first rises through zero at 9.12 eV, but with an ε₂ of 2.1 that is too damped to count as a plasmon. With such a loss a zero counts only if its width is under a fifth of its energy, and this one's width is 3.00 eV. That polarisation has no plasmon up to 24 eV.", "For light polarised across c, the ε₂ of the transitions between bands is already over 1 at 0.3 eV, the lowest energy that is looked at, so no onset is given.", "The absorption of a small sphere of it in water has no strong, clear peak between 0.5 and 5 eV, but rises to 85 μm² per μm³ by 5 eV. The sphere's plasmon needs ε₁ near −3.5 and a small ε₂."]}, "run_times": {"this_property": ["r²SCAN single point with independent-particle optics (8 atoms, 1,960 k-points, 980-point k-mesh for the optics, 143 bands, k·p interpolation between the k-points, spin-polarised): 80 s on 16 vCPUs (AMD EPYC)."]}}